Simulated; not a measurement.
{"formula": "WO2", "space_group": "P4_2/mnm", "property": "vacancy", "of": {"defect": "W vacancy", "charge": 0}, "method": {"name": "r²SCAN+U (U = 3 eV on W) supercell, relaxed in a fixed cell", "program": "dft"}, "notes": ["It is in a ferromagnetic supercell of 72 atoms that repeats every 9.3 Å.", "No start put an electron or a hole on a chosen atom, so a lower state in which one is trapped may have been missed.", "With a U, the energy of elemental W has a shift that is fitted to measured formation enthalpies.", "In the compound the chemical potential of W is at most its element's, and wherever it is lower, the vacancy costs less by as much.", "The values leave out spin–orbit coupling.", "The remaining notes are on the crystal's structure and ground state.", "The magnetic orders were compared without spin–orbit coupling, which is strong on W, and can change which is lowest.", "r²SCAN+U can choose the wrong magnetic order, or give one to a crystal that really has none."], "caution": "The crystal's structure or ground state is in some doubt; see the notes after the results.", "values": {"formation_energy_with_its_atom_put_in_its_element_eV": 1.9, "the_same_with_no_atom_moved_eV": 6.09, "element_as": "W's fitted energy", "change_of_net_moment_muB": -6.0}, "structure": {"cell": {"a": 4.649, "c": 3.243}, "sites": [["W", "2a", 0, 0, 0], ["O", "4f", 0.3038, 0.3038, 0]], "relaxed_in": "r²SCAN+U (U = 3 eV on W)", "starting_structure": "a calculated one from the Materials Project"}, "ground_state": {"method": "r²SCAN+U", "program": "dft", "energy_above_hull_meV_per_atom": 0, "magnetic_order": "ferromagnetic"}, "notes_on_the_results": {"notes": ["Relaxing moves the nearest atoms: 6 O by 0.12 to 0.32 Å outwards.", "A learned potential (PET-OMat) gave DFT its first guess. It also pushed the atoms around this vacancy to look for other minima, and the lowest that it reached in that way led DFT to the form that counts. Such a search can miss a still lower one. Also relaxed: the same site from its first guess, 0.14 eV higher (its largest move is O's 0.34 Å).", "The remaining notes are on the crystal's structure and ground state.", "Two compounds that might be among its lowest competing phases, W₈O₂₁ (from the Materials Project, space group Pbam, with 116 atoms in its primitive cell) and W₂₅O₇₃ (from the Materials Project, space group P2/c, with 196 atoms in its primitive cell), went uncalculated, so the energy above the hull may be too low.", "The lowest calculated mixture of competing phases rests on the fitted energy of W, with which that metal's compounds are usually off by 0.1 eV for each of its atoms, and seldom by over 0.3. Alloys and other metal-rich compounds of W are left out in r²SCAN+U, and one of them might lower the mixture.", "The crystal comes out as a metal with its U, which suits insulators: a U favours moments, and an order of charges or orbitals that would open a gap can be missed.", "A U works against bonds between atoms of Mo or W, and favours moments in their place: in our tests with r²SCAN, it removed the pairs of MoO₂'s measured structure, and took the real La₂Mo₂O₇ from 9 to 67 meV per atom above the hull. Here such atoms have moments and lie near enough to bond, so those moments, the structure and any gap may be false, and the crystal may seem more stable than it is."]}, "run_times": {"this_property": ["The learned potential PET-OMat, relaxations of a supercell with a vacancy (71 atoms, 1 defect position): 44 s on 16 vCPUs (Intel Xeon).", "r²SCAN+U relaxation in a fixed cell, 4 runs (3×3×3 k-mesh, spin-polarised): from 5.5 min (71 atoms, 8 steps) to 16 min (72 atoms, 5 steps) on 16 vCPUs (AMD EPYC), summing to 38 min.", "r²SCAN+U single point, 2 runs (6 atoms, spin-polarised): 22 s (324 k-points) and 54 s (2,304 k-points) on 4 vCPUs (AMD EPYC).", "r²SCAN+U single point, 2 runs (71 atoms, 3×3×3 k-mesh, spin-polarised): 80 s to 3.9 min each on 16 vCPUs (AMD EPYC).", "r²SCAN+U single point, 2 runs (71 atoms, 192 k-points, spin-polarised): 3.1 to 13 min each on 32 vCPUs.", "Together these used 20 vCPU-hours.", "Its runs, timed or not, include those on the perfect crystal, but not any shared ones behind its element's energy."]}}